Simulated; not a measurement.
{"formula": "MnRh5Se8", "space_group": "F-43m", "property": "band gap", "method": {"name": "HSE06, without phonons or spin–orbit coupling", "program": "dft", "known_error": "In our tests on 44 magnetic insulators of 3d metals, HSE06 missed the measured gap, mostly an edge of absorption, by 0.7 eV on average, and was usually too wide."}, "notes": ["The least direct gap is taken within one spin.", "The remaining notes are on the crystal's structure and ground state.", "r²SCAN can choose the wrong magnetic order, or give one to a crystal that really has none."], "caution": "Some of these results are doubtful; see the notes after them.", "values": {"band_gap_eV": 0.62, "gap_type": "indirect", "valence_top_at": "L", "conduction_bottom_at": "X", "least_direct_gap_eV": 0.86, "least_direct_gap_at": "X"}, "structure": {"cell": {"a": 10.426}, "sites": [["Mn", "4a", 0, 0, 0], ["Rh", "4c", 0.25, 0.25, 0.25], ["Rh", "16e", 0.6245, 0.6245, 0.6245], ["Se", "16e", 0.386, 0.386, 0.386], ["Se", "16e", 0.8633, 0.8633, 0.8633]], "relaxed_in": "r²SCAN", "starting_structure": "a calculated one from the Alexandria database"}, "ground_state": {"method": "r²SCAN", "program": "dft", "energy_above_hull_meV_per_atom": 42, "band_gap_eV": 0.11, "magnetic_order": "ferrimagnetic"}, "notes_on_the_results": {"notes": ["Both edges belong to the majority spin.", "HSE06 can hold up moments and open a false gap in a compound of a 4d or 5d metal that is really a metal, as many ruthenates and molybdates are.", "The remaining notes are on the crystal's structure and ground state.", "Calculated moments can open a gap as narrow as this crystal's in one that is really a metal, as r²SCAN's do in TaSe₂, though a real gap may also be wider.", "The ground state leaves out spin–orbit coupling, which is strong on Rh, and can change or remove the moments, and with them the order and any gap."]}, "run_times": {"this_property": ["HSE06 single point with band energies, 3 runs (14 atoms, 3×3×3 k-mesh, spin-polarised): from 46 s (bands at 3 k-points) to 71 s (bands at 5 k-points) on 16 vCPUs (AMD EPYC), summing to 2.9 min.", "PBEsol+U single point, 4 runs (14 atoms, 2×2×2 k-mesh, spin-polarised): 9 to 16 s each on 4 vCPUs (AMD EPYC), summing to 51 s.", "PBEsol+U search for the lowest filling of the orbitals (14 atoms, 2×2×2 k-mesh, spin-polarised, light settings): 24 s on 4 vCPUs (AMD EPYC).", "Together these used 52 vCPU-minutes."]}}